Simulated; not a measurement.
{"formula": "BaCu2GeSeS3", "space_group": "P1", "property": "spin–orbit splittings at the band edges", "method": {"name": "r²SCAN with spin–orbit coupling", "program": "dft", "known_error": "In our tests on 11 semiconductors with no atom heavier than tellurium, r²SCAN's split-off energies were typically 5% under the measured ones (in Carrier and Wei, arXiv:cond-mat/0403409), while its gaps are usually too narrow, and its spin splittings have had only one test against measurement (Sakano et al., arXiv:1205.3005)."}, "notes": ["The bands, and so the gap, were made self-consistent with spin–orbit coupling, with no atom moved.", "Coordinates of k are in the reciprocal axes of the conventional cell.", "The remaining notes are on the crystal's structure and ground state.", "r²SCAN puts Cu's and Ag's filled d levels too high, so such a compound's gap is typically 0.6 to 1.1 eV too narrow, and can close."], "caution": "Some of these results are doubtful; see the notes after them.", "values": {"r²SCAN_gap_without_the_coupling_eV": 0.8, "r²SCAN_gap_with_the_coupling_eV": 0.8, "valence_top_at": "zone-boundary point k = (0.5, 0, −0.5)", "conduction_bottom_at": "zone-boundary point k = (0.5, 0, −0.5)", "valence_spin_splitting_meV": 0, "valence_spin_splitting_coefficient_α_eV_Å": 0.05, "conduction_spin_splitting_meV": 0, "conduction_spin_splitting_coefficient_α_eV_Å": 0.07}, "structure": {"cell": {"a": 6.283, "b": 6.287, "c": 6.332, "alpha": 60.86, "beta": 80.69, "gamma": 61.14}, "sites": [["Ba", "1a", 0, 0, 0], ["Cu", "1a", 0.3333, 0.4901, 0.6599], ["Cu", "1a", 0.6691, 0.4962, 0.3522], ["Ge", "1a", 0.5043, 0.9819, 0.513], ["Se", "1a", 0.4884, 0.3818, 0.1643], ["S", "1a", 0.1747, 0.9377, 0.5024], ["S", "1a", 0.5076, 0.0394, 0.8345], ["S", "1a", 0.8398, 0.6135, 0.5195]], "relaxed_in": "r²SCAN", "starting_structure": "a calculated one from the Open Quantum Materials Database"}, "ground_state": {"method": "r²SCAN", "program": "dft", "energy_above_hull_meV_per_atom": 49, "magnetic_order": "none"}, "notes_on_the_results": {"notes": ["r²SCAN's gap with the coupling, 0.80 eV, is well under HSE06's with spin–orbit coupling, 1.60, which can make the spin splittings many times too large.", "Without the coupling, neither edge is a threefold level that lies clear of the other bands, so no split-off energy is given.", "Spins at the valence edge: the band's two branches lie within 1 meV of each other. Near the zone-boundary point k = (0.5, 0, −0.5) they part by 2αk, with a linear coefficient α of 0.05 eV Å roughly along [1 −2 2] and under 0.05 across it. The spins point towards the point or away from it, in a radial pattern, one way where k lies roughly along [1 −1 1] and the other way where it lies across that. Their component along any one axis makes up at most 54% of their squared length, with each direction of k weighted by its splitting squared. Rashba's pattern makes up 11% of the spins' squared length, with the same weights.", "Spins at the conduction edge: the band's two branches lie within 1 meV of each other. Near the zone-boundary point k = (0.5, 0, −0.5) they part by 2αk, with a linear coefficient α of 0.07 eV Å roughly along [1 −2 0], under 0.05 roughly along [1 −2 3], and next to nothing at right angles to both. The spins mix Rashba's pattern with a radial one. Their component along any one axis makes up at most 83% of their squared length, with each direction of k weighted by its splitting squared. Rashba's pattern makes up 50% of the spins' squared length, with the same weights."]}, "run_times": {"this_property": ["r²SCAN+SOC single point with band energies (8 atoms, 120 k-points, with a search for the band edges over many further k-points): 51 s on 16 vCPUs (AMD EPYC)."]}}